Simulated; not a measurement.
{"formula": "Sc8PtAg2", "space_group": "C2/m", "property": "electric field gradients and quadrupole couplings", "method": {"name": "r²SCAN", "program": "dft", "known_error": "These runs use the DFT code's usual PAW data, as the ground state did."}, "notes": ["The gradients are for atoms at rest. Vzz is the tensor's principal value of largest size. A coupling is the size of eQVzz/h, for the isotope's tabulated quadrupole moment Q (Stone, IAEA, INDC(NDS)-0833, 2021). A site's number counts its element's sites in the structure's order.", "Spin–orbit coupling is left out, which can move the gradients at and beside Pt. In our tests it moved some heavy elements' by next to nothing, and Bi's in Bi₂Se₃ by over half.", "We haven't compared a gradient at Pt with measurement, so the known error doesn't cover it.", "The gradients are those of the magnetic state, whose order, uneven filling of the orbitals or slight distortion can give a site a gradient or an asymmetry that the structure's symmetry forbids. Where it makes a site's atoms differ, the largest is given. An NQR line leaves out the hyperfine field of that order, which would split it.", "The remaining notes are on the crystal's structure and ground state.", "r²SCAN can give a metal moments that are too large, or that the real one lacks, and can choose the wrong order."], "caution": "Some of these results are doubtful; see the notes after them.", "values": {"sites": {"Sc1": {"Vzz_1e21_V_per_m2": -2.45, "asymmetry": 0.74, "isotope": "45Sc", "quadrupole_coupling_size_MHz": 13.1, "highest_NQR_line_MHz": 2.64}, "Sc2": {"Vzz_1e21_V_per_m2": -2.51, "asymmetry": 0.03, "isotope": "45Sc", "quadrupole_coupling_size_MHz": 13.3, "highest_NQR_line_MHz": 2.86}, "Sc3": {"Vzz_1e21_V_per_m2": -1.79, "asymmetry": 0.12, "isotope": "45Sc", "quadrupole_coupling_size_MHz": 9.55, "highest_NQR_line_MHz": 2.04}, "Sc4": {"Vzz_1e21_V_per_m2": 2.04, "asymmetry": 0.37, "isotope": "45Sc", "quadrupole_coupling_size_MHz": 10.9, "highest_NQR_line_MHz": 2.29}, "Pt": {"Vzz_1e21_V_per_m2": -11.6, "asymmetry": 0.56, "Vzz_axis": "along b"}, "Ag": {"Vzz_1e21_V_per_m2": -8.62, "asymmetry": 0.34}}}, "structure": {"cell": {"a": 16.157, "b": 4.86, "c": 6.433, "beta": 108.76}, "sites": [["Sc", "4i", 0.092, 0, 0.4409], ["Sc", "4i", 0.1633, 0, 0.9652], ["Sc", "4i", 0.3033, 0, 0.7004], ["Sc", "4i", 0.475, 0, 0.2192], ["Pt", "2a", 0, 0, 0], ["Ag", "4i", 0.3182, 0, 0.2941]], "relaxed_in": "r²SCAN", "starting_structure": "a calculated one from the Alexandria database"}, "ground_state": {"method": "r²SCAN", "program": "dft", "energy_above_hull_meV_per_atom": 29, "magnetic_order": "antiferromagnetic"}, "notes_on_the_results": {"notes": ["By Löwdin's projections in the DFT code, Pt's d orbitals hold 8.95 electrons, and dxy + dx²−y² − (dxz + dyz)/2 − dz² is −0.03, with z along the axis of Vzz. These counts move charge from anions to cations, so they compare only between sites with like neighbours, and to about 0.03 electron. A positive imbalance makes Vzz more positive, but uneven p orbitals, which aren't counted, often outweigh it.", "The gradient at Pt is what is left of large parts that cancel.", "At Sc1, Sc2, Sc3, Sc4 and Ag, a coarser mesh of k-points may change the gradient by up to a quarter, or by 0.04 × 10²¹ V/m² where it is small."]}, "run_times": {"this_property": ["r²SCAN single point with electric field gradients (22 atoms, 384 k-points, spin-polarised): 8.2 min on 16 vCPUs (Intel Xeon).", "r²SCAN single point with electric field gradients on a coarser k-mesh as a check (22 atoms, 168 k-points, spin-polarised): 1.9 min on 16 vCPUs (Intel Xeon).", "r²SCAN single point (22 atoms, 192 k-points, spin-polarised): 4.2 min on 16 vCPUs (AMD EPYC).", "Together these used 3.8 vCPU-hours."]}}